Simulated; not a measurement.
{"formula": "Ac2Fe3CoSi4", "space_group": "P-4m2", "property": "magnetic ground state among collinear orders", "method": {"name": "r²SCAN", "program": "dft", "known_error": "On metals of V to Ni other than oxides and halides in our tests, it told rightly whether a magnet has a net moment or is an antiferromagnet in 82 of 96, made strong magnets' net moments 14% too large on average, and gave moments to 13 of 22 that have no magnetic order."}, "notes": ["The moments are spins alone, and a site's is that within a sphere whose radius is about 0.4 of its atom's shortest bond.", "A label such as Fe1 counts that element's sites, in the structure's order.", "The values with spin–orbit coupling rest on a further run, with no atom moved and the spins started along c. All the others leave it out.", "r²SCAN puts the magnetic metals Cr, Fe and Co too low in energy beside many of their compounds, so one that has been made can seem unstable, most of all where that element is among its competing phases.", "Plain r²SCAN's moments in the antiferromagnetic metals that we tested were about right where the measured ones are large, but 1 to 2 μB too high where those are about 2 μB or less. Plain r²SCAN also gives moments, small or large, to many metals that have no magnetic order."], "caution": "Some of these results are doubtful; see the notes after them.", "values": {"magnetic_order": "antiferromagnetic", "kind_of_order_is_decided_in_this_method": true, "net_moment_μB_per_formula_unit": 0.0, "site_moments_μB": {"Fe1": [2.3, -2.3], "Fe2": [2.26, -2.26], "Fe3": [1.99, -1.99], "Co": [1.12, -1.12]}, "with_spin_orbit": {"sizes_of_spin_moments_μB": {"Fe": {"from": 1.97, "to": 2.29}, "Co": 1.11}}, "without_it_on_the_same_k_points": {"sizes_of_spin_moments_μB": {"Fe": {"from": 1.99, "to": 2.29}, "Co": 1.12}}, "list_of_orders": [{"order": "the ground state's order (spins opposed in half of the Fe1–Fe2 pairs at 2.93 Å, all of the Co–Fe1 pairs at 5.27 Å and none of the Fe2–Fe3 pairs at 5.27 Å)", "energy_meV_per_magnetic_atom": -113}, {"order": "spins opposed in half of the Fe1–Fe2 pairs at 2.93 Å, none of the Co–Fe1 pairs at 5.27 Å and none of the Fe2–Fe3 pairs at 5.27 Å", "energy_meV_per_magnetic_atom": -110}, {"order": "spins opposed in half of the Fe1–Fe2 pairs at 2.93 Å, all of the Co–Fe1 pairs at 5.27 Å and all of the Fe2–Fe3 pairs at 5.27 Å", "energy_meV_per_magnetic_atom": -107}, {"order": "spins opposed in all of the Fe1–Fe2 pairs at 2.93 Å, none of the Co–Fe1 pairs at 5.27 Å and none of the Fe2–Fe3 pairs at 5.27 Å", "energy_meV_per_magnetic_atom": -98}, {"order": "Co opposed to Fe (spins opposed in none of the Fe1–Fe2 pairs at 2.93 Å, all of the Co–Fe1 pairs at 5.27 Å and none of the Fe2–Fe3 pairs at 5.27 Å)", "energy_meV_per_magnetic_atom": -41}, {"order": "parallel spins (0.7 μB on Co)", "energy_meV_per_magnetic_atom": 0}]}, "structure": {"cell": {"a": 4.146, "c": 10.55}, "sites": [["Ac", "2g", 0, 0.5, 0.2507], ["Fe", "1a", 0, 0, 0], ["Fe", "1b", 0.5, 0.5, 0], ["Fe", "1c", 0.5, 0.5, 0.5], ["Co", "1d", 0, 0, 0.5], ["Si", "2g", 0, 0.5, 0.5994], ["Si", "2g", 0, 0.5, 0.8943]], "relaxed_in": "r²SCAN", "starting_structure": "a guess, made by putting other elements into another crystal's structure, and relaxing or resizing it with learned potentials"}, "ground_state": {"method": "r²SCAN", "program": "dft", "energy_above_hull_meV_per_atom": 42}, "notes_on_the_results": {"notes": ["By their coarse meshes of k-points, the list's energies can be several meV off.", "Spins are opposed in half of the Co–Fe3 pairs at 2.93 Å and in half of the Fe1–Fe2 pairs at 2.93 Å.", "This is the lowest state found from 43 collinear starts. The list's distances and energies, per Fe or Co atom, are from rougher runs with fewer k-points, on one structure close to the final one. With the two compared states relaxed and with the full k-points, this state lies 61 meV per Fe or Co atom below the state whose large Fe spins are parallel. The list leaves out further states, from −88 up.", "In its magnetic order, a distortion strains the crystal by up to 0.5%, which is averaged out in the structure that is given."]}}